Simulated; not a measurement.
{"material": "A free film of polar orthorhombic (Pca2₁) HfO2 with (101) faces, 8 layers of cations thick, at its crystal's own lattice, with 4 × (H2O taken up) on each face of the cell", "series": ["A free film of polar orthorhombic (Pca2₁) HfO2 with (101) faces, 8 layers of cations thick, at its crystal's own lattice, with both faces ended alike. What changes is the ending.", "A free film of HfO2 with faces that come from the fluorite cube's {110}, 8 layers of cations thick, at its crystal's own lattice, with 4 × (H2O taken up) on each face of the cell. What changes is the phase and its face.", "A free film of polar orthorhombic (Pca2₁) HfO2 with (101) faces, 8 layers of cations thick, at its crystal's own lattice, with n × (H2O taken up) on each face of the cell. What changes is the number n.", "A free film of a compound in the phase polar orthorhombic (Pca2₁) with (101) faces, 8 layers of cations thick, at its crystal's own lattice, with 4 × (H2O taken up) on each face of the cell. What changes is the compound.", "A free film of polar orthorhombic (Pca2₁) HfO2 with (101) faces, 8 layers of cations thick, at its crystal's own lattice, with 4 × (H2O taken up) on each face of the cell. What changes is what cancels the polarisation's bound charge."], "method": "Plane-wave PAW DFT in VASP 6.6.1, with static nuclei and a 600 eV cutoff, on a neutral periodic film of Hf16O40H16 with 14 Å of vacuum and a dipole correction. It was cut from the crystal's r²SCAN+rVV10 structure (indexed on a cell of 5.225, 5.015 and 5.038 Å at 90.0°, 90.0° and 90.0°), with a face of 5.015 × 7.258 Å at 90.0°. Energies are on a 2×1 k-mesh that is shifted off Γ. Levels are on a 2×2 one with Γ, which can miss a band's edge, and so are HSE06's energies, as differences from r²SCAN+rVV10's. One-shot HSE06 is HSE06's energy and levels on r²SCAN+rVV10's orbitals, without self-consistency. There is no vibrational energy, substrate or electrode. The learned potential PET-MAD, with an electrostatic term of ours, relaxed 2467 arrangements of a face on 2 cuts of the crystal, with the inside held, and then 101 whole films. It also relaxed 5 starts made from the forms that like films take at another thickness or strain, in a smaller cell or in a like compound. This film comes from such a start. With steps from PET-MAD, r²SCAN+rVV10 relaxed 9 structures, and this is the lowest that keeps the phase. The others ended +0.01, +0.06, -0.06, +0.07, +0.10, +0.12, +0.13 and -1.56 eV from it. One that only DFT keeps may have little or no barrier against leaving its phase. No larger cell was searched, and no other phase unless this film or a like one fell into it. Every atom was free, with no symmetry. The other functionals' values are single points on that structure and on its crystal's. By our own marks, a film keeps its phase if at most a twentieth of its middle layers' bonds break, as few are new, and as vectors they lie within 0.35 Å of the crystal's on average. A bond that moves by over 1.2 Å counts as broken.", "known_errors": ["r²SCAN+rVV10's adsorption energies of water, with no vibrations, against 10 heats measured on oxides' powders: 39% off on average (our mark is 25%), and 10 are too large in size; the changes between them are 59% off (mark 50%), and 26 of 33 go the right way. This missed our marks.", "r²SCAN+rVV10's adsorption energies of water and ammonia, with no vibrations, against 6 from thermal desorption off single faces of TiO2 and MgO: 24% off on average (our mark is 25%), and 5 are too large in size; the changes between them are 40% off (mark 50%), and 6 of 6 go the right way. This met our marks.", "r²SCAN+rVV10's surface energies with water, against 7 measured on powders: 62% off on average (our mark is 25%), and 0 are too large in size; the changes between them are 92% off (mark 50%), and 13 of 17 go the right way. This missed our marks.", "The crystals' ionisation energies in HSE06, one-shot or self-consistent, against 9 from photoemission on oxides and GaN: 7% off on average (our mark is 10%), and 3 are too large in size; the changes between them are 71% off (mark 50%), and 24 of 27 go the right way. This missed our marks.", "A search with twice the effort, from another seed, found a lower form, by over 0.02 J/m², in 3 of 34 films with an ending or moved ions that keep their phase. The largest gain was 0.09 J/m², or 8% of their mean surface energy.", "The records give the forms so found, but a film with no such start may have missed as much.", "With hydrogen on the faces, the levels depend on which of several nearly tied arrangements is lowest. In 33 of our first 94 watered films with several forms, those within 0.1 eV of each other differed by over 0.5 eV in the vacuum's step, and by up to 1.9 eV, or 30% of an ionisation energy.", "In PBEsol, Quantum ESPRESSO's energies for each area differ from VASP's by 1.1% on average, in 82 of our bare films.", "On average over the 348 of our bare HfO2 films that had both, one-shot HSE06 differs from self-consistent HSE06 by 0.3% in the energy for each area, +0.05 eV (+0.6%) in the ionisation energy and +0.13 eV (+2.5%) in the gap.", "Another code, our DFT code, with its own PAW files, puts the polar, antipolar and tetragonal crystals' r²SCAN+rVV10 energies over the monoclinic's within 2.1 meV per cation of VASP's, and within 3.5%."], "doubts": ["Some of these results are doubtful; see the notes after them."], "thickness_at_the_crystal's_density_nm": 1.45, "r²SCAN+rVV10_phase": "Of the 81 bonds that its middle has as cut, it has broken 0, and it has made 1 new. As vectors they lie 0.19 Å from the crystal's. The coordination there is 6.5. So it keeps its phase. It is only metastable, as another film that was found lies 1.56 eV a cell (98 meV per cation) lower in r²SCAN+rVV10, at the same lattice. Of the 81 bonds that that one's middle has as cut, it has broken 17, and it has made 8 new. As vectors they lie 0.71 Å from the crystal's. The coordination there is 6.8. So it has left its phase, as it was cut. Of the compound's crystals that we calculated, each turned and strained to fit, the nearest to its middle is polar orthorhombic (Pca2₁), with the atoms a root-mean-square 0.04 Å off, and the next is rhombohedral (R3), at 0.28 Å. So it may be the same phase turned or shifted.", "energies": {"about": "The film's energy over that of its crystal and the gases, for the area of its two faces, so it's their mean. The cell takes up 8 H2O, as free molecules at 0 K.", "excess_energy_J_per_m2": {"r²SCAN+rVV10": -0.288, "r²SCAN": -0.314, "PBEsol": -0.392, "LDA": -0.808, "one-shot HSE06": -0.18}, "the_compound's_usual_phase": "monoclinic (P2₁/c)", "the_film's_energy_over_that_phase's_crystal_and_the_gases_meV_per_cation": {"r²SCAN+rVV10": -37.0, "r²SCAN": -27.4, "PBEsol": -51.4, "LDA": -180.8, "one-shot HSE06": 20.7}, "its_own_crystal's_part_of_that_meV_per_cation": {"r²SCAN+rVV10": 44.8, "r²SCAN": 61.7, "PBEsol": 60.0, "LDA": 48.6, "one-shot HSE06": 71.9}, "coverage": "10.99 × (H2O taken up) per nm²", "energy_of_the_change_from_the_bare_film_eV": {"for": "each (H2O taken up)", "r²SCAN+rVV10": -1.509, "r²SCAN": -1.37, "PBEsol": -1.341, "LDA": -1.712, "one-shot HSE06": -1.199, "methods_agree_on_the_sign": "yes"}}, "r²SCAN+rVV10_stress": {"about": "The film's stress beyond its crystal's, as the mean of its two faces. It's positive where a face would shrink, and x is along the cell's first axis.", "excess_stress_N_per_m": {"xx": -1.46, "yy": -0.96, "xy": -0.82}}, "r²SCAN+rVV10_polarisation": {"the_crystal's_bound_charge_by_formal_charges": "0.91 e on each face of the cell (40 μC/cm²), positive on the bottom", "cations'_mean_shift_against_the_anions_along_x_y_and_the_normal_A": {"in_the_crystal": [0.0, -0.199, -0.207], "in_the_film's_middle": [0.011, -0.156, -0.069]}, "about_that_shift": "The film's is the crystal's, plus the mean change in each middle cation's offset from the centre of the 8 anions that are its nearest in the unstrained crystal.", "that_shift_in_the_middle_along_the_crystal's_as_percent_of_it": 55}, "levels_eV": {"the_top's_vacuum_over_the_bottom's": {"r²SCAN+rVV10": 1.37, "r²SCAN": 1.37, "PBEsol": 1.16, "LDA": 1.12}, "about_the_edges": "Against the vacuum beside each face. The film's own edges are its last filled and first empty levels, wherever in the film they lie. The crystal's edges are those of the bulk, placed by the mean potential at the middle layers' cations, so they leave out surface states and confinement.", "the_film's_own_edges": {"r²SCAN+rVV10": {"top": {"ionisation_energy": 6.01, "electron_affinity": 2.62}, "bottom": {"ionisation_energy": 4.64, "electron_affinity": 1.26}, "gap": 3.38}, "one-shot HSE06": {"top": {"ionisation_energy": 6.8, "electron_affinity": 2.43}, "bottom": {"ionisation_energy": 5.44, "electron_affinity": 1.07}, "gap": 4.38}}, "the_crystal's_edges": {"r²SCAN+rVV10": {"top": {"ionisation_energy": 6.85, "electron_affinity": 1.93}, "bottom": {"ionisation_energy": 5.48, "electron_affinity": 0.57}, "gap": 4.91}, "one-shot HSE06": {"top": {"ionisation_energy": 7.6, "electron_affinity": 1.44}, "bottom": {"ionisation_energy": 6.24, "electron_affinity": 0.08}, "gap": 6.15}}, "change_in_the_crystal's_ionisation_energy_from_the_bare_film_as_the_faces'_mean": {"r²SCAN+rVV10": -0.62, "one-shot HSE06": -0.61, "methods_agree_on_the_sign": "yes"}}, "r²SCAN+rVV10_structure": {"about": "Coordinations are Hoppe's effective ones, with their weighted bond lengths. An anion's charge is Bader's, with its hydrogens'. A face's anions are those down to 1.2 Å under its outer layer of cations.", "space_group_within_0.05_A": "P1", "its_cut_leaves_two_like_faces": false, "the_crystal": {"coordination": 6.8, "bond_A": 2.131, "bader_charge_e": 2.66, "anions": ["4 O on 3 cations at 2.10 Å, -1.32 e", "4 O on 4 cations at 2.17 Å, -1.34 e"]}, "layers_of_cations_from_the_top": {"coordination": [6.5, 6.6, 6.4, 6.5, 6.5, 6.6, 6.5, 6.5], "bond_A": [2.121, 2.126, 2.117, 2.121, 2.116, 2.124, 2.115, 2.112], "bader_charge_e": [2.69, 2.67, 2.66, 2.67, 2.66, 2.66, 2.66, 2.67]}, "spacings_between_them_A": [1.849, 1.834, 1.842, 1.834, 1.841, 1.861, 1.676], "their_changes_from_the_crystal's_percent": [2.0, 1.1, 1.6, 1.1, 1.5, 2.6, -7.6], "each_face's_anions_and_any_foreign_ones_inside": {"top": ["3 O on 3 cations at 2.09 Å, -1.31 e", "2 OH on 1 cation at 2.07 Å, -0.67 e", "2 OH on 2 cations at 2.14 Å, -0.68 e", "1 OH2 on 0 cations, -0.01 e", "1 OH2 on 1 cation at 2.25 Å, -0.01 e"], "bottom": ["2 O on 3 cations at 2.08 Å, -1.31 e", "2 OH on 1 cation at 2.10 Å, -0.69 e", "1 OH on 2 cations at 2.13 Å, -0.68 e", "1 OH on 3 cations at 2.26 Å, -0.69 e", "1 OH2 on 0 cations, -0.01 e", "1 OH2 on 1 cation at 2.32 Å, -0.00 e"]}, "cell_A": [[5.015, 0.0, 0.0], [0.0, 7.258, 0.0], [0.0, 0.0, 33.7]], "fractional_positions": {"H": "0.5785 0.5108 0.7926; 0.6095 0.5873 0.7484; 0.5340 0.2994 0.7421; 0.9292 0.3728 0.7355; 0.5905 0.8547 0.7297; 0.2862 0.2428 0.7167; 0.1235 0.9524 0.6927; 0.0777 0.5172 0.6839; 0.6514 0.7726 0.2564; 0.8794 0.3375 0.2563; 0.6799 0.0855 0.2311; 0.0599 0.1058 0.2159; 0.2678 0.4343 0.2147; 0.9296 0.6569 0.2111; 0.5201 0.9354 0.2101; 0.6160 0.6242 0.2098", "O": "0.6521 0.4802 0.7672; 0.4783 0.2071 0.7221; 0.5651 0.7365 0.7172; 0.9975 0.3294 0.7103; 0.9385 0.9652 0.6854; 0.0722 0.6026 0.6608; 0.5695 0.4737 0.6587; 0.4885 0.0003 0.6558; 0.0557 0.2320 0.6298; 0.4525 0.7333 0.6076; 0.9342 0.8441 0.6062; 0.5217 0.2524 0.6015; 0.9493 0.4895 0.5740; 0.5340 0.9871 0.5537; 0.0597 0.1022 0.5505; 0.4750 0.5161 0.5488; 0.0546 0.7502 0.5185; 0.4718 0.2489 0.5000; 0.9452 0.3633 0.4956; 0.5286 0.7736 0.4939; 0.9480 0.0111 0.4641; 0.5328 0.5058 0.4454; 0.0579 0.6198 0.4406; 0.4705 0.0366 0.4402; 0.0561 0.2711 0.4085; 0.4767 0.7707 0.3924; 0.9521 0.8767 0.3868; 0.5365 0.2890 0.3854; 0.9879 0.5238 0.3480; 0.4919 0.5556 0.3363; 0.5214 0.0189 0.3360; 0.0371 0.1302 0.3300; 0.0437 0.7977 0.2976; 0.4256 0.2887 0.2876; 0.5271 0.7864 0.2788; 0.8820 0.4305 0.2772; 0.9762 0.1095 0.2417; 0.2866 0.5548 0.2263; 0.4882 0.0514 0.2238; 0.7574 0.7172 0.2074", "Hf": "0.7386 0.2185 0.6678; 0.7048 0.7475 0.6600; 0.2725 0.4736 0.6131; 0.2691 0.0076 0.6050; 0.7432 0.7360 0.5587; 0.7347 0.2689 0.5505; 0.2661 0.9958 0.5035; 0.2713 0.5280 0.4964; 0.7421 0.2550 0.4488; 0.7359 0.7878 0.4423; 0.2723 0.5139 0.3945; 0.2716 0.0466 0.3874; 0.7489 0.7768 0.3401; 0.7224 0.3009 0.3314; 0.2457 0.5523 0.2878; 0.2675 0.0296 0.2842"}}, "notes_on_the_results": {"doubts": ["By formal charges, the crystal's polarisation and any moved ions leave over 11 μC/cm² on each face. So its energy and stress include those of the field and the changed polarisation throughout it, and aren't its faces' own.", "Any faces with which it leaves its phase are passed over, so its faces needn't be those that it has at other thicknesses.", "The bare film that its change counts from is only metastable, 0.27 J/m² over one that has left the phase, in r²SCAN+rVV10.", "No barrier towards the lower film was calculated, so this one may only rest on a shoulder on the way there.", "Some of its molecules are on no cation, and can turn at little cost, so its levels and the vacuum's step are those of just one of many nearly tied arrangements."]}, "run_times": ["a crystal's r²SCAN+rVV10 relaxation in VASP, with steps from PET-MAD, 6 runs (12 atoms): 264 to 519 s each on 8 vCPUs (AMD EPYC).", "a search of the faces with the learned potential PET-MAD, 6 runs (48 to 72 atoms): 256 to 2,467 s each on 16 vCPUs (AMD EPYC, Intel Xeon).", "a film's r²SCAN+rVV10 relaxation in VASP, with steps from PET-MAD, 15 runs (48 to 72 atoms): 424 to 2,712 s each on 16 vCPUs (AMD EPYC, Intel Xeon).", "relaxations with the learned potential PET-MAD, 7 runs (48 to 72 atoms): 58 to 248 s each on 8 vCPUs (AMD EPYC, Intel Xeon).", "a film's single points in VASP, in r²SCAN+rVV10, r²SCAN, PBEsol and the LDA, with Bader's charges by critic2, 2 runs (48 to 72 atoms): 699 to 942 s each on 16 vCPUs (AMD EPYC, Intel Xeon).", "a film's one-shot HSE06 single point in VASP, after one in r²SCAN+rVV10, 2 runs (48 to 72 atoms): 461 to 1,083 s each on 16 vCPUs (AMD EPYC, Intel Xeon).", "a crystal's single points in VASP, in r²SCAN+rVV10, r²SCAN, PBEsol and the LDA, with Bader's charges by critic2, 2 runs (12 atoms): 183 to 257 s each on 8 vCPUs (AMD EPYC).", "a crystal's one-shot HSE06 single point in VASP, after one in r²SCAN+rVV10, 3 runs (12 atoms): 124 to 227 s each on 8 vCPUs (AMD EPYC).", "a crystal's r²SCAN+rVV10 relaxation in VASP, with steps from PET-MAD, 3 runs (12 to 24 atoms): 415 to 482 s each on 16 vCPUs (AMD EPYC).", "a crystal's single points in VASP, in r²SCAN+rVV10, r²SCAN, PBEsol and the LDA, with Bader's charges by critic2 (12 atoms): 176 s on 16 vCPUs (AMD EPYC).", "a film's HSE06 single point in VASP, after one in r²SCAN+rVV10 (48 atoms): 3,034 s on 32 vCPUs (Intel Xeon).", "a crystal's HSE06 single point in VASP, after one in r²SCAN+rVV10 (12 atoms): 751 s on 32 vCPUs (AMD EPYC).", "a molecule's r²SCAN+rVV10 relaxation in VASP, and its single points in the other functionals (3 atoms): 457 s on 16 vCPUs (AMD EPYC)."]}